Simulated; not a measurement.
{"formula": "Ce7Ni3", "space_group": "P6_3mc", "property": "the elastic constants, and the bulk, shear and Young's moduli", "method": {"name": "small strains, starting from the crystal as relaxed in r²SCAN", "program": "our DFT code", "run_in": "r²SCAN", "as_run": ["Our DFT code strained the relaxed crystal, in r²SCAN."], "in_general": "The cell is strained slightly along each independent direction, its atoms are relaxed, and the elastic constants are read from the stresses, in the ground state's own method and magnetic order. The moduli are Hill's means for a dense polycrystal at 0 K. They say how a perfect crystal gives at first, and nothing of when it yields or breaks. Our DFT code, VASP or ABINIT gives the forces and stresses, and our own scripts fit the constants to them. Outside our DFT code they also relax the atoms, and they correct VASP's stress for its cutoff."}, "notes": ["Our DFT code strained the relaxed crystal, in r²SCAN."], "values": {"bulk_modulus_in_GPa": null, "shear_modulus_in_GPa": null, "Young's_modulus_in_GPa": null}, "structure": {"cell": {"a": 9.637, "c": 6.132}, "sites": [["Ce", "2b", "1/3", "2/3", 0], ["Ce", "6c", 0.1268, 0.8732, 0.2071], ["Ce", "6c", 0.4585, 0.5415, 0.4916], ["Ni", "6c", 0.1863, 0.8137, 0.7433]], "relaxed_in": "r²SCAN", "starting_structure": "a measured one from the Crystallography Open Database"}, "notes_on_the_results": {"notes": ["Stiffness: no result. A strained cell's electrons did not reach self-consistency."]}, "run_times": {"this_calculation": ["Our DFT code, r²SCAN relaxation in a fixed cell for the elastic constants, with its SCF unconverged, 2 runs (20 atoms, 539 k-points, spin-polarised): 16 to 34 min each on 16 vCPUs.", "Our DFT code, r²SCAN relaxation in a fixed cell for the elastic constants, with its SCF unconverged, 7 runs (20 atoms, 539 k-points, spin-polarised): 20 to 79 min each on 32 vCPUs, summing to 5.0 h.", "Our DFT code, r²SCAN relaxation in a fixed cell for the elastic constants, 2 runs (20 atoms, 539 k-points, spin-polarised): 67 min (5 steps) and 76 min (6 steps) on 16 vCPUs (AMD EPYC).", "Together these used 210 vCPU-hours."]}}